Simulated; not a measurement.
{"formula": "Ni(NO3)2", "space_group": "Pmn2_1", "property": "altermagnetism and spin splitting", "method": {"name": "r²SCAN+U (U = 2.4 eV on Ni)", "program": "dft", "known_error": "Its classing of a given order agreed with a second analysis for all 137 antiferromagnets in our tests, so it is as sure as the calculated order and structure."}, "notes": ["The remaining notes are on the crystal's structure and ground state.", "In our tests on oxides of divalent Mn or Ni, the gap in r²SCAN with a U was mostly too narrow, by up to 1.8 eV.", "r²SCAN+U can choose the wrong magnetic order, or give one to a crystal that really has none."], "caution": "The crystal's structure or ground state is in some doubt; see the notes after the results.", "structure": {"cell": {"a": 11.505, "b": 4.616, "c": 8.733}, "sites": [["Ni", "4b", 0.2491, 0.2506, 0], ["N", "2a", 0, 0.2454, 0.0266], ["N", "2a", 0, 0.7136, 0.4758], ["N", "4b", 0.2165, 0.7253, 0.8206], ["O", "2a", 0, 0.095, 0.9122], ["O", "2a", 0, 0.5576, 0.5882], ["O", "4b", 0.0931, 0.3307, 0.0907], ["O", "4b", 0.0928, 0.8003, 0.412], ["O", "4b", 0.2093, 0.9004, 0.7132], ["O", "4b", 0.2121, 0.4587, 0.7967], ["O", "4b", 0.229, 0.8129, 0.9562]], "relaxed_in": "r²SCAN+U (U = 2.4 eV on Ni)", "starting_structure": "a calculated one from the Open Quantum Materials Database"}, "values": {"is_altermagnet": false, "largest_spin_moment_within_a_sphere_μB": 1.69, "best_other_order_less_best_altermagnet_meV_per_magnetic_atom": -3.9}, "ground_state": {"method": "r²SCAN+U", "program": "dft", "energy_above_hull_meV_per_atom": 26, "magnetic_order": "antiferromagnetic"}, "notes_on_the_results": {"notes": ["In the calculated order, spins are opposed in all of the Ni–Ni pairs at 4.62 Å and in half at 4.94 Å. The real crystal's pattern can be another.", "It isn't an altermagnet, since a translation takes one spin's atoms to the other's, which makes the two spins' bands the same at every k-point. Of the orders that were searched, the best altermagnet lies 3.9 meV per Ni higher. That compares the best order of each sort on the structure and k-points of the search's rougher runs, and so leaves out what each gains by relaxing.", "The remaining notes are on the crystal's structure and ground state.", "The crystal's relaxation moved far from the starting structure.", "The crystal lies 26 meV per atom above another structure of this formula, one from the Materials Project in space group Pa-3."]}}